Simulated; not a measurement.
{"formula": "UIrGe", "space_group": "Pnma", "property": "relaxed structure and formation energy", "method": {"name": "r²SCAN", "program": "dft", "known_error": "On compounds of Pa to Cm in our tests, with or without rVV10, it missed over 50 measured formation enthalpies by 0.07 to 0.08 eV per atom and 147 volumes by 2.2% on average."}, "notes": ["A learned potential took the relaxation's first steps, and DFT finished it. No distortion of lower symmetry was looked for, except any that an order of spins or orbitals brings, so the crystal may be unstable against one.", "The values with spin–orbit coupling rest on a further run, with no atom moved and the spins started along c. All the others leave it out. With Pa to Cm we haven't tested the coupling's effect on the formation energy, which can differ much between functionals.", "The hull is built from a list of measured and predicted phases of these elements, in the same method. Most of those were relaxed by a learned potential and then loosely by DFT, which in a few left the potential's cell as it was.", "In our tests the cohesive energies of 22 transition metals missed by 0.4 eV per atom on average, and a compound carries its elements' errors in proportion.", "In our tests the cohesive energies of Th to Cm missed by up to 1 eV per atom.", "The states at the Fermi level are averaged over about 0.1 eV.", "The formation energy is relative to α-U, fcc Ir and diamond Ge.", "A partly filled 5f shell has several states in r²SCAN, and a calculation can end in one that is up to 0.1 eV per atom above the lowest, with another gap and another ranking of the magnetic orders. In our tests, r²SCAN's volumes for metals with moments on uranium ran from 4% too small to 7% too large.", "The moments on uranium are the spins alone, without the orbital moment, which opposes the spin and is usually as large or larger. The real moments on uranium, and their order, may be quite different, and in many such metals they vanish.", "Uranium has no stable isotope, so this crystal is radioactive.", "DFT can miss strong correlation in the 5f bands of uranium, so the real states at the Fermi level may be quite different.", "r²SCAN can give a metal moments that are too large, or that the real one lacks, and can choose the wrong order."], "caution": "Some of these results are doubtful; see the notes after them.", "values": {"formation_energy_eV_per_atom": -0.757, "energy_above_hull_meV_per_atom": 0, "cohesive_energy_eV_per_atom": 6.25, "band_gap_eV": 0.0, "states_at_fermi_level_per_eV_per_atom": 0.49, "unenhanced_sommerfeld_coefficient_mJ_per_K2_per_mol_of_atoms": 1.16, "density_g_per_cm3": 14.63, "volume_Å3_per_atom": 19.03, "magnetic_order": "antiferromagnetic", "kind_of_order_is_decided_in_this_method": true, "net_moment_μB_per_formula_unit": 0.0, "formation_energy_with_spin_orbit_eV_per_atom": -0.79, "band_gap_with_spin_orbit_eV": 0.0, "states_at_fermi_level_with_spin_orbit_per_eV_per_atom": 0.43, "dimensions_of_bonding": 3, "is_polar": false, "nearest_neighbours_Å": {"Ir–Ge": 2.55, "U–Ir": 2.89}, "neighbours": {"U": "6 Ir at 2.89 to 3.31 Å, 6 Ge (2 at 3.00, 1 at 3.08 and 3 at 3.19 Å) and 4 U (2 at 3.54 and 2 at 3.82 Å)", "Ir": "4 Ge (2 at 2.55, 1 at 2.57 and 1 at 2.81 Å) and 6 U at 2.89 to 3.31 Å", "Ge": "4 Ir (2 at 2.55, 1 at 2.57 and 1 at 2.81 Å) and 6 U (2 at 3.00, 1 at 3.08 and 3 at 3.19 Å)"}, "shortest_distances_of_other_pairs_Å": {"Ge–Ge": 3.55}, "lowest_mixture_of_other_formulas": [{"formula": "U2Ir3Ge", "space_group": "P6_3/mmc", "share_of_atoms": 0.476, "formation_energy_eV_per_atom": -0.743, "structure_is_by_analogy": true}, {"formula": "UIrGe2", "space_group": "Immm", "share_of_atoms": 0.381, "formation_energy_eV_per_atom": -0.634, "structure_is_from": "the Materials Project"}, {"formula": "U5Ge4", "space_group": "P6_3/mcm", "share_of_atoms": 0.143, "formation_energy_eV_per_atom": -0.385, "structure_is_from": "the Materials Project"}], "energy_above_that_mixture_meV_per_atom": -106}, "measured": ["The measured magnetic order is antiferromagnetic, with canted ferromagnetic chains that are coupled antiferromagnetically, by neutron diffraction, on a single crystal, at low temperature (quoted by Pospíšil et al., arXiv:1702.04856, 2017).", "The measured ordered moment of its U atoms is 0.36 μB (quoted by Pospíšil et al., arXiv:1807.08544, 2018). In U the orbital moment opposes the spin and is often the larger, so the measured moment can't be compared with a calculated spin, and any nearness of the two is chance.", "The measured Néel temperature is 16.5 K, by electrical resistivity, on a single crystal (Pospíšil et al., arXiv:1702.04856, 2017).", "The measured Sommerfeld coefficient is 16 mJ/K² per mole of formula units, in the antiferromagnetic state (quoted by Pospíšil et al., arXiv:1807.08544, 2018).", "A real order can be non-collinear, or repeat over a longer distance than any of the few arrangements that are calculated.", "An ordered moment that is measured by neutrons includes the orbital part, and in an antiferromagnet is lowered by zero-point fluctuations of the spins, while a calculated one is the spin within a sphere.", "Measured: Sommerfeld coefficient 5.33 mJ/(K² mol of atoms) (in the antiferromagnetic state)."], "structure": {"cell": {"a": 6.959, "b": 4.342, "c": 7.558}, "sites": [["U", "4c", 0.0116, 0.25, 0.2075], ["Ir", "4c", 0.2759, 0.25, 0.9118], ["Ge", "4c", 0.1803, 0.25, 0.584]], "relaxed_in": "r²SCAN", "before_relaxation": {"source": "a calculated one from the Materials Project", "space_group": "Pnma", "cell": {"a": 6.891, "b": 4.376, "c": 7.572}, "sites": [["U", "4c", 0.012, 0.25, 0.208], ["Ir", "4c", 0.2775, 0.25, 0.9127], ["Ge", "4c", 0.1821, 0.25, 0.5839]]}}, "notes_on_the_results": {"notes": ["Learned potentials relaxed some other structures of this formula and put them higher, and DFT didn't calculate them, so one may still be lower. The nearest are in space groups P-62m and P6_3/mmc, and are estimated to lie about 25 and 40 meV per atom higher.", "The relaxed crystal is itself among the listed phases, one from the Materials Project, and the Materials Project or the COD lists a sample in its space group.", "In its magnetic order, a distortion shifts atoms by up to 0.01 Å, which is averaged out in the structure that is given."]}, "run_times": {"relaxation_and_ground_state": ["r²SCAN single point, 2 runs (12 atoms): 45 s (192 k-points, light settings) and 74 s (54 k-points, spin-polarised) on 4 vCPUs (AMD EPYC).", "r²SCAN single point, 14 runs (spin-polarised): from 44 s (12 atoms, 192 k-points, light settings) to 3.4 min (24 atoms, 200 k-points) on 16 vCPUs (AMD EPYC), summing to 26 min.", "r²SCAN relaxation, 3 runs (spin-polarised): from 3.2 min (12 atoms, 168 k-points, 6 steps) to 6.5 min (24 atoms, 96 k-points, 7 steps) on 16 vCPUs (AMD EPYC), summing to 15 min.", "r²SCAN single point with band energies (24 atoms, 200 k-points, bands at 180 k-points, spin-polarised): 6.2 min on 16 vCPUs (AMD EPYC).", "r²SCAN single point with density of states (24 atoms, 54 k-points, 432-point k-mesh for the density of states, spin-polarised): 2.3 min on 16 vCPUs (AMD EPYC).", "r²SCAN+SOC single point with density of states (24 atoms, 54 k-points, 432-point k-mesh for the density of states): 49 min on 16 vCPUs (AMD EPYC).", "Together these used 26 vCPU-hours."]}}